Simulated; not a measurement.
{"formula": "PaHg", "space_group": "P-6m2", "property": "plasma frequency and Fermi velocity", "method": {"name": "r²SCAN", "program": "The DFT code and BoltzTraP2 26.3.1", "known_error": "In our tests on 28 metals, its plasma frequencies missed the measured ones by 13% in the median and were mostly too high, most of all in the magnets Fe and FeSn, at 1.7 and 2.6 times the measured."}, "notes": ["BoltzTraP2 interpolated the bands from 765 irreducible k-points. The sums over the Fermi surface are at 300 K, without spin–orbit coupling. The plasma frequency is Drude's, unscreened. All electrons are taken to have one mean free path λ, which isn't calculated. Correlations that make electrons heavier are left out.", "In reality an actinide's 5f bands are much changed by spin–orbit coupling and by correlation, which are left out, so these figures are only a rough guide wherever those bands reach the Fermi level.", "The remaining notes are on the crystal's structure and ground state.", "Few compounds of Pa have been made, so a missing competing phase is likelier than usual.", "DFT can miss strong correlation in the 5f bands of protactinium, so the real states at the Fermi level may be quite different."], "caution": "The crystal's structure or ground state is in some doubt; see the notes after the results.", "structure": {"cell": {"a": 3.165, "c": 5.544}, "sites": [["Pa", "1a", 0, 0, 0], ["Hg", "1d", "1/3", "2/3", 0.5]], "relaxed_in": "r²SCAN", "starting_structure": "a calculated one from the Open Quantum Materials Database"}, "values": {"plasma_frequency_eV": 5.66, "rms_fermi_velocity_1e5_m_per_s": 4.51, "resistivity_times_mean_free_path_1e-16_ohm_m2": 7.66, "lowest_plasma_frequency_eV": 4.17, "highest_plasma_frequency_eV": 6.28, "resistivity_times_mean_free_path_along_best_axis_1e-16_ohm_m2": 6.52, "resistivity_times_mean_free_path_along_worst_axis_1e-16_ohm_m2": 11.8}, "ground_state": {"method": "r²SCAN", "program": "dft", "energy_above_hull_meV_per_atom": 45, "magnetic_order": "none"}, "notes_on_the_results": {"notes": ["The plasma frequency is 6.28 eV in the ab plane and 4.17 along c, with a root mean square of 5.66. On their own k-mesh, these sums have 1.45 states per eV and atom at the Fermi level.", "The resistivity times λ is 6.52 × 10⁻¹⁶ Ω m² in the ab plane and 11.8 along c, with a harmonic mean of 7.66.", "The remaining notes are on the crystal's structure and ground state.", "Learned potentials relaxed some other structures of this formula and put them higher, and DFT didn't calculate them, so one may still be lower."]}, "run_times": {"this_property": ["r²SCAN single point with band energies, 5 runs (2 atoms, 1,029 k-points): from 8 s (bands at 135 k-points) to 19 s (bands at 765 k-points) on 4 vCPUs (Intel Xeon), summing to 60 s.", "BoltzTraP2, band interpolation and Boltzmann transport, 3 runs (2 atoms, 4 bands): from 12 s (135 irreducible k-points) to 22 s (765 irreducible k-points) on 4 vCPUs, summing to 47 s.", "Together these used 7.1 vCPU-minutes."]}}